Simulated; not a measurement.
{"subject": "A step of wet etching: the Ge–H bond of GeH₃–H, attacked in water by HF, with 3 further water molecules", "context": "The molecule can be a dissolved product of etching. The etchant is met in dilute HF. Clusters and etchants are crossed systematically, so this needn't be a workable etch, and one step's rate isn't a film's etch rate.", "cluster_smiles": "[GeH3:1][H:2]", "etchant_smiles": "[FH:3]", "numbered_atoms": "1 is the centre, 2 leaves it, and 3 or an atom like it attacks. Protons on N, O, S and halogens are free to move, so the names are of the starting forms.", "total_charge": 0, "method": {"search": "A learned potential (OrbMol-v2), with a correction for the solvent that we fitted to DFT, searched at random for the complexes, intermediates and saddles, with protons passing directly or by way of the other molecules. It kept only paths on which the named etchant breaks the named bond, though a water may bind the centre too, and which leave the cluster's other bonds whole. So an attack by another of the molecules, on another bond or on a capping group may be faster. Most of that search ran on a quicker network that we taught to copy the potential, which then refined the lowest. All structures are closed shells, so no path by way of radicals, or of the solid's own electrons and holes, was searched.", "structures_and_vibrations": "B3LYP-D4 in PySCF, in a C-PCM continuum of water with SMD's radii (but at least 2 Å for metals), then converged the lowest candidates, followed each saddle downhill to both its ends by relaxations in short steps, and gave the vibrations, by differences of its forces. Its basis is def2-SVP on H to F, and def2-TZVP on heavier atoms without the main groups' f functions, with diffuse functions on N, chalcogens and halogens. Every structure, vibration and energy here is from DFT or beyond. ", "energies": "Final energies are single points by PySCF, in the def2-TZVPD basis with density fitting, in SMD's continuum of water at 25 °C, with SMD18's radii for Br and I and at least 2 Å for each metal. Elements past Kr have def2's scalar-relativistic core potentials, and there is no other relativity, no spin–orbit coupling and no counterpoise correction. The second continuum is C-PCM, with 1.2 times the van der Waals radii (1.32 Å for H, and at least 2.4 Å for metals) and no surface tensions. The values in a vacuum are on the same structures. There most ions with two or more negative charges don't bind their last electrons, which only the basis holds in. CCSD(T) is a composite estimate of its basis limit in a vacuum, with ωB97M-V's solvation energy added: Hartree–Fock in quadruple zeta, MP2's correlation extrapolated from triple and quadruple zeta (both by PySCF), and Psi4's DLPNO-CCSD(T) less its local MP2 in triple zeta, with its normal cut-offs, but for a tight one on pairs and looser ones on triples. The bases are jun-cc-pV(n+d)Z for H, B to F and Al to Cl, cc-pwCVnZ for the d block, and aug-cc-pwCVnZ less its highest diffuse shell for the heavier p block, with core potentials from Cu on. The d block's outer cores and the heavier p block's d shells are correlated, and other cores are frozen. On 14 small reactions of ours, the local approximation was 0.014 eV (0.6% of their mean size) from canonical CCSD(T) on average, and at most 0.04 eV (3%), and bound every complex a little too weakly.", "charges_and_bond_orders": "Charges, Wiberg's bond orders (both in intrinsic atomic orbitals) and frontier levels are ωB97M-V's in SMD. Atoms are numbered by their lines in that point's own structure, and angles are in degrees.", "free_energies": "A free energy adds to each method's energy the zero-point and thermal terms of a rigid rotor and harmonic oscillator, with Grimme's free-rotor entropy for soft modes, at 1 mol/L. Each state is the lowest arrangement that was found for it, with no symmetry number or entropy of conformers, so values are for one bond. Changes of conformer and of hydrogen bonds, the moves of protons away from an intermediate's centre or within the reactants' and products' complexes, and a metal's uptake of water are all taken to be fast.", "barriers_and_rates": "The barrier is the largest rise in free energy along the path, from the separate reactants, their complex, or any intermediate that is reached before that rise's top. B3LYP-D4, with estimated thermal terms, judges which minima off the path are so reached. But where such a minimum seemed deep enough to raise the barrier, and its way in lay within about 30 kJ/mol of that top, ωB97M-V at 25 °C settles it for all methods. Every method's barrier is along the path that is lowest by ωB97M-V, which needn't be its own lowest. Rates are Eyring's, with no tunnelling or recrossing. The continuum is that of pure water at 25 °C at every temperature, which is a rough stand-in for a hot or concentrated bath, and its own entropy is counted in the energy. Bringing molecules together costs a gas's entropy here, so a barrier from the separate reactants probably grows too fast with temperature, by roughly 15 kJ/mol in 100 K, and these rates give no reliable activation energy."}, "known_errors": "These calculations missed their check against measurements, in every method. On 31 measured rates of molecules in water, ωB97M-V's barriers are 13 kJ/mol (17%) off on average, which is over a hundredfold in rate. It orders 49 of 53 clearly different pairs of molecules' rates rightly, but its differences are about as far off as the measured ones are large. Against 19 etch rates of Si, Ge and their compounds, each taken as one site's barrier, it's 27 kJ/mol (30%) off, and orders only 16 of 21 clear pairs rightly, so it doesn't predict selectivities. Its 22 activation energies are 30 kJ/mol (51%) too low on average. No molecule tested an oxidation, fluoride's attack on Si, or any bond of Si or Ge but Si–O, and nothing tested HfO₂, ZrO₂, a low-k film or any III–V compound but AlN. For bonds of Ge, ωB97M-V rightly makes SiGe slower than Si in TMAH, but with a barrier 40 kJ/mol (46%) too high. That of Ge in H₂O₂ is 57 (83%) too high, which wrongly makes it slower than Si there, though it really etches far faster. In our own tests, three new searches in place of the one, with an earlier and less thorough way of following them up, moved 102 barriers by 4 kJ/mol (6%) on average, 13 of them by over 10, and by at most 26. Converging and vibrating the structures again in a triple-zeta basis on every atom moved 21 smaller cases' barriers by 1.2 kJ/mol (1.4%) on average, and by at most 4. The forces leave out the grid's response. Adding it, on a finer grid, moved 34 structures' free energies by 0.3 kJ/mol on average (0.4% of a typical barrier), and by at most 3.", "separate_reactants": {"about": "The zero of every level is the cluster alone at 1 mol/L, and the etchant together with its waters at 1 mol/L, each in the continuum.", "cluster": {"centre": "Ge1", "centre's_charge": 0.4, "centre's_neighbours": [{"atoms": "Ge1–H2", "group": "H, which leaves", "length_ang": 1.539, "bond_order": 0.97, "charge": -0.1}, {"atoms": "Ge1–H3", "group": "H", "length_ang": 1.539, "bond_order": 0.97, "charge": -0.1, "angle_from_the_leaving_atom": 110}, {"atoms": "Ge1–H4", "group": "H", "length_ang": 1.539, "bond_order": 0.97, "charge": -0.1, "angle_from_the_leaving_atom": 109}, {"atoms": "Ge1–H5", "group": "H", "length_ang": 1.539, "bond_order": 0.97, "charge": -0.1, "angle_from_the_leaving_atom": 109}], "highest_filled_eV": -11.562, "lowest_empty_eV": 1.465}, "etchant_with_its_waters": {"molecules": "HF + 3 H₂O", "highest_filled_eV": -11.694}}, "mechanism": "direct: no adduct of the new group was found to lie on the path", "lowest_path_found": [{"point": "the reactants' complex", "molecules": "GeH₄ + HF + 3 H₂O", "free_energy_at_25_C_kJ_per_mol": {"ωB97M-V": 25.1, "PBE0-D3(BJ)": 23.5, "r²SCAN-D4": 24.7, "LC-ωPBE-D3(BJ)": 24.8, "CCSD(T)": 26.8, "ωB97M-V in C-PCM": 34.1}, "energy_without_thermal_terms_by_ωB97M-V_kJ_per_mol": -13.1, "centre": "Ge1", "centre's_charge": 0.39, "centre's_neighbours": [{"atoms": "Ge1–H2", "group": "H, which leaves", "length_ang": 1.539, "bond_order": 0.97, "charge": -0.09}, {"atoms": "Ge1–H7", "group": "H", "length_ang": 1.539, "bond_order": 0.97, "charge": -0.1, "angle_from_the_leaving_atom": 109}, {"atoms": "Ge1–H8", "group": "H", "length_ang": 1.538, "bond_order": 0.97, "charge": -0.1, "angle_from_the_leaving_atom": 110}, {"atoms": "Ge1–H9", "group": "H", "length_ang": 1.539, "bond_order": 0.97, "charge": -0.1, "angle_from_the_leaving_atom": 109}], "imaginary_modes_counted_as_real_per_cm": ["27i", "16i"]}, {"point": "saddle 1", "what": "Between the two ends of its descents, Ge1–F3 forms, Ge1–H2 breaks, H10 moves from F3 to O4, H11 moves from O4 to O6, H13 moves from O5 to H2 and H16 moves from O6 to O5.", "unstable_mode_per_cm": "1112i", "that_mode_mostly_changes": ["H2–H13", "O5–H13"], "free_energy_at_25_C_kJ_per_mol": {"ωB97M-V": 142.5, "PBE0-D3(BJ)": 136.0, "r²SCAN-D4": 125.4, "LC-ωPBE-D3(BJ)": 144.8, "CCSD(T)": 161.9, "ωB97M-V in C-PCM": 149.4}, "energy_without_thermal_terms_by_ωB97M-V_kJ_per_mol": 103.3, "centre": "Ge1", "centre's_charge": 0.65, "centre's_neighbours": [{"atoms": "Ge1–H2", "group": "H, which leaves", "length_ang": 1.794, "bond_order": 0.46, "charge": -0.23}, {"atoms": "Ge1–F3", "group": "F", "length_ang": 2.028, "bond_order": 0.32, "charge": -0.69, "hydrogen_bonds_accepted": 1, "angle_from_the_leaving_atom": 176}, {"atoms": "Ge1–H7", "group": "H", "length_ang": 1.531, "bond_order": 0.94, "charge": -0.11, "angle_from_the_leaving_atom": 90}, {"atoms": "Ge1–H8", "group": "H", "length_ang": 1.532, "bond_order": 0.94, "charge": -0.09, "angle_from_the_leaving_atom": 91}, {"atoms": "Ge1–H9", "group": "H", "length_ang": 1.531, "bond_order": 0.94, "charge": -0.11, "angle_from_the_leaving_atom": 90}], "other_changing_bonds": [{"atoms": "H2–H13", "length_ang": 1.053, "bond_order": 0.34}, {"atoms": "O5–H13", "length_ang": 1.192, "bond_order": 0.45}, {"atoms": "O5–H16", "length_ang": 1.028, "bond_order": 0.65}, {"atoms": "O6–H16", "length_ang": 1.555, "bond_order": 0.18}]}, {"point": "the products' complex", "molecules": "GeH₅OF + H₂ + 2 H₂O", "free_energy_at_25_C_kJ_per_mol": {"ωB97M-V": 14.4, "PBE0-D3(BJ)": 27.1, "r²SCAN-D4": 20.2, "LC-ωPBE-D3(BJ)": 20.9, "CCSD(T)": 23.1, "ωB97M-V in C-PCM": 17.1}, "energy_without_thermal_terms_by_ωB97M-V_kJ_per_mol": -8.0, "centre": "Ge1", "centre's_charge": 0.86, "centre's_neighbours": [{"atoms": "Ge1–H2", "group": "H₂, which leaves", "length_ang": 4.425, "bond_order": 0, "charge": 0.01}, {"atoms": "Ge1–F3", "group": "F", "length_ang": 1.861, "bond_order": 0.5, "charge": -0.66, "hydrogen_bonds_accepted": 0}, {"atoms": "Ge1–O4", "group": "OH₂", "length_ang": 2.443, "bond_order": 0.19, "charge": -0.76, "hydrogen_bonds_accepted": 0}, {"atoms": "Ge1–H7", "group": "H", "length_ang": 1.529, "bond_order": 0.94, "charge": -0.11}, {"atoms": "Ge1–H8", "group": "H", "length_ang": 1.527, "bond_order": 0.94, "charge": -0.11}, {"atoms": "Ge1–H9", "group": "H", "length_ang": 1.529, "bond_order": 0.94, "charge": -0.1}]}], "barrier": {"at_25_C_kJ_per_mol": {"ωB97M-V": 142.5, "PBE0-D3(BJ)": 136.0, "r²SCAN-D4": 125.4, "LC-ωPBE-D3(BJ)": 144.8, "CCSD(T)": 161.9, "ωB97M-V in C-PCM": 149.4}, "range_over_the_methods_kJ_per_mol": 36.5, "that_range_as_percent_of_ωB97M-V's_barrier": 26, "by_ωB97M-V_it_runs": "from the separate reactants to saddle 1", "its_parts_by_ωB97M-V_kJ_per_mol": {"energy_in_a_vacuum": 129.8, "the_continuum": -26.5, "zero_point_energy": -0.9, "thermal_enthalpy": -0.9, "minus_T_times_entropy": 40.9}, "the_same_rise_by_the_structures'_B3LYP-D4_kJ_per_mol": 142.0}, "rates": [{"celsius": 25, "barrier_by_ωB97M-V_kJ_per_mol": 142.5, "log10_of_the_rate_per_second_with_1_mol_per_L_of_etchant": {"ωB97M-V": -12.2, "PBE0-D3(BJ)": -11.0, "r²SCAN-D4": -9.2, "LC-ωPBE-D3(BJ)": -12.6, "CCSD(T)": -15.6, "ωB97M-V in C-PCM": -13.4}, "log10_of_the_dilute_rate_constant_from_the_separate_reactants_by_ωB97M-V_L_per_mol_s": -12.2}, {"celsius": 80, "barrier_by_ωB97M-V_kJ_per_mol": 150.3, "log10_of_the_rate_per_second_with_1_mol_per_L_of_etchant": {"ωB97M-V": -9.4, "PBE0-D3(BJ)": -8.4, "r²SCAN-D4": -6.8, "LC-ωPBE-D3(BJ)": -9.7, "CCSD(T)": -12.2, "ωB97M-V in C-PCM": -10.4}}], "another_path": {"mechanism": "associative: the centre takes a new group, and the bond breaks afterwards", "points": ["the reactants' complex", {"point": "saddle 2", "what": "Between the two ends of its descents, Ge1–F3 forms.", "unstable_mode_per_cm": "63i", "that_mode_mostly_changes": ["Ge1–F3"], "free_energy_at_25_C_kJ_per_mol": {"ωB97M-V": 146.5, "PBE0-D3(BJ)": 145.5, "r²SCAN-D4": 146.4, "LC-ωPBE-D3(BJ)": 146.1, "CCSD(T)": 164.8, "ωB97M-V in C-PCM": 170.7}, "energy_without_thermal_terms_by_ωB97M-V_kJ_per_mol": 104.1, "centre": "Ge1", "centre's_charge": 0.48, "centre's_neighbours": [{"atoms": "Ge1–H2", "group": "H, which leaves", "length_ang": 1.609, "bond_order": 0.82, "charge": -0.22}, {"atoms": "Ge1–F3", "group": "F", "length_ang": 2.376, "bond_order": 0.15, "charge": -0.88, "hydrogen_bonds_accepted": 0, "angle_from_the_leaving_atom": 180}, {"atoms": "Ge1–H7", "group": "H", "length_ang": 1.536, "bond_order": 0.95, "charge": -0.11, "angle_from_the_leaving_atom": 100}, {"atoms": "Ge1–H8", "group": "H", "length_ang": 1.535, "bond_order": 0.95, "charge": -0.1, "angle_from_the_leaving_atom": 100}, {"atoms": "Ge1–H9", "group": "H", "length_ang": 1.536, "bond_order": 0.95, "charge": -0.11, "angle_from_the_leaving_atom": 100}]}, {"point": "intermediate 1", "what": "an adduct", "molecules": "GeH₄F⁻ + H₃O⁺ + 2 H₂O", "free_energy_at_25_C_kJ_per_mol": {"ωB97M-V": 142.8, "PBE0-D3(BJ)": 140.4, "r²SCAN-D4": 140.4, "LC-ωPBE-D3(BJ)": 143.2, "CCSD(T)": 162.1, "ωB97M-V in C-PCM": 163.7}, "energy_without_thermal_terms_by_ωB97M-V_kJ_per_mol": 102.5, "centre": "Ge1", "centre's_charge": 0.52, "centre's_neighbours": [{"atoms": "Ge1–H2", "group": "H, which leaves", "length_ang": 1.635, "bond_order": 0.77, "charge": -0.24}, {"atoms": "Ge1–F3", "group": "F", "length_ang": 2.23, "bond_order": 0.2, "charge": -0.84, "hydrogen_bonds_accepted": 0, "angle_from_the_leaving_atom": 180}, {"atoms": "Ge1–H7", "group": "H", "length_ang": 1.539, "bond_order": 0.95, "charge": -0.12, "angle_from_the_leaving_atom": 98}, {"atoms": "Ge1–H8", "group": "H", "length_ang": 1.537, "bond_order": 0.95, "charge": -0.11, "angle_from_the_leaving_atom": 97}, {"atoms": "Ge1–H9", "group": "H", "length_ang": 1.539, "bond_order": 0.95, "charge": -0.12, "angle_from_the_leaving_atom": 98}]}, {"point": "saddle 3", "what": "Between the two ends of its descents, Ge1–H2 breaks and H13 moves from O5 to H2.", "unstable_mode_per_cm": "1041i", "that_mode_mostly_changes": ["H2–H13", "O5–H13"], "free_energy_at_25_C_kJ_per_mol": {"ωB97M-V": 138.8, "PBE0-D3(BJ)": 130.9, "r²SCAN-D4": 124.6, "LC-ωPBE-D3(BJ)": 139.7, "CCSD(T)": 157.6, "ωB97M-V in C-PCM": 147.6}, "energy_without_thermal_terms_by_ωB97M-V_kJ_per_mol": 111.8, "note": "By ωB97M-V, with the thermal terms, it lies under a neighbouring minimum, and so is no barrier from that side.", "centre": "Ge1", "centre's_charge": 0.69, "centre's_neighbours": [{"atoms": "Ge1–H2", "group": "H, which leaves", "length_ang": 1.823, "bond_order": 0.45, "charge": -0.26}, {"atoms": "Ge1–F3", "group": "F", "length_ang": 1.966, "bond_order": 0.36, "charge": -0.73, "hydrogen_bonds_accepted": 0, "angle_from_the_leaving_atom": 178}, {"atoms": "Ge1–H7", "group": "H", "length_ang": 1.536, "bond_order": 0.94, "charge": -0.12, "angle_from_the_leaving_atom": 90}, {"atoms": "Ge1–H8", "group": "H", "length_ang": 1.536, "bond_order": 0.93, "charge": -0.11, "angle_from_the_leaving_atom": 87}, {"atoms": "Ge1–H9", "group": "H", "length_ang": 1.536, "bond_order": 0.94, "charge": -0.12, "angle_from_the_leaving_atom": 90}], "other_changing_bonds": [{"atoms": "H2–H13", "length_ang": 1.057, "bond_order": 0.34}, {"atoms": "O5–H13", "length_ang": 1.18, "bond_order": 0.46}], "other_imaginary_modes_counted_as_real_per_cm": ["7i"]}, "the products' complex"], "barrier_at_25_C_kJ_per_mol": {"ωB97M-V": 146.5, "PBE0-D3(BJ)": 145.5, "r²SCAN-D4": 146.4, "LC-ωPBE-D3(BJ)": 146.1, "CCSD(T)": 164.8, "ωB97M-V in C-PCM": 170.7}}, "net_reaction": {"about": "That bond's reaction with the neutral reagent, between separate molecules in the continuum with no explicit water, each at 1 mol/L but for water, which is pure. Against eight measured equilibria, ωB97M-V's net reactions are 28 kJ/mol (109%) too favourable for the four in which HF replaces a borate's OH, and 6 (47%) off on average for the rest. Against the NBS tables (Wagman et al., J. Phys. Chem. Ref. Data 11, Suppl. 2, 1982), ωB97M-V in SMD hydrates a lone HF 14 kJ/mol (43%) too weakly, and a water 4 kJ/mol (16%) too strongly, which by itself makes the side with HF too high.", "smiles": "F + [GeH4] >> [F][GeH3] + [H][H]", "free_energy_at_25_C_kJ_per_mol": {"ωB97M-V": -30.3, "PBE0-D3(BJ)": -22.2, "r²SCAN-D4": -33.8, "LC-ωPBE-D3(BJ)": -26.1, "CCSD(T)": -23.2, "ωB97M-V in C-PCM": -28.6}, "energy_without_thermal_terms_by_ωB97M-V_kJ_per_mol": -26.2}, "starts_in_the_search": 11388, "series": ["Ge–H, with H or SiH₃ on the centre, in which what changes is the number of SiH₃ groups on the centre", "Ge–H, with H or GeH₃ on the centre, in which what changes is the number of GeH₃ groups on the centre", "GeH₃–H with each etchant"], "structures_ang": {"the separate cluster": ["Ge 0.000 0.000 -0.001", "H 1.130 0.026 -1.045", "H -1.244 -0.674 -0.605", "H -0.348 1.440 0.415", "H 0.462 -0.792 1.236"], "the reactants' complex": ["Ge -0.501 -0.849 2.095", "H -1.244 -1.476 3.289", "F -0.132 -1.127 -2.380", "O 1.774 -0.590 -0.995", "O -1.471 1.180 -1.539", "O 0.880 1.818 -0.228", "H 0.641 -1.784 1.658", "H -1.480 -0.649 0.926", "H 0.083 0.512 2.514", "H -1.135 0.331 -1.895", "H 0.686 -0.939 -1.794", "H 1.801 -1.178 -0.222", "H -2.142 0.922 -0.889", "H -0.012 1.687 -0.635", "H 0.719 1.831 0.728", "H 1.533 0.312 -0.634"], "saddle 1": ["Ge 0.290 1.468 0.829", "H 1.487 0.483 1.730", "F -1.090 2.479 -0.261", "O -1.713 0.399 -1.799", "O 1.519 -1.612 0.923", "O -0.188 -1.746 -1.010", "H -0.831 0.533 1.291", "H 0.631 2.705 1.665", "H 1.054 1.207 -0.472", "H -1.563 1.220 -1.263", "H -0.717 -0.942 -1.257", "H -2.654 0.194 -1.690", "H 1.499 -0.502 1.358", "H 1.194 -2.198 1.629", "H 0.246 -2.029 -1.830", "H 0.834 -1.657 0.158"], "the products' complex": ["Ge 0.874 -0.164 -1.625", "H -0.476 -3.316 1.172", "F 1.946 -1.667 -1.859", "O -0.593 1.768 -1.333", "O -1.284 1.625 1.286", "O 0.385 -0.422 2.102", "H 1.716 0.538 -0.559", "H -0.404 -0.872 -1.177", "H 0.933 0.381 -3.052", "H -0.737 0.868 1.610", "H -0.875 1.773 -0.379", "H -0.108 2.598 -1.460", "H -2.203 1.346 1.414", "H 0.091 -1.270 1.731", "H -0.476 -2.955 0.501", "H 1.212 -0.232 1.628"], "saddle 2": ["Ge 0.105 -2.001 0.006", "H -1.337 -1.305 0.160", "F 2.227 -3.046 -0.220", "O -1.173 1.272 0.127", "O 0.553 1.601 1.962", "O 0.081 1.568 -2.065", "H 0.526 -1.457 -1.367", "H -0.311 -3.476 0.081", "H 0.826 -1.411 1.227", "H -0.683 1.421 -0.776", "H -0.488 1.433 0.890", "H -1.384 0.303 0.157", "H 0.166 1.851 2.818", "H 0.959 0.730 2.112", "H 0.425 0.690 -2.305", "H -0.491 1.828 -2.807"], "intermediate 1": ["Ge 0.151 -2.021 -0.005", "H -1.299 -1.286 0.170", "F 2.120 -3.039 -0.246", "O -1.168 1.216 0.128", "O 0.542 1.630 1.973", "O 0.086 1.581 -2.063", "H 0.502 -1.456 -1.393", "H -0.358 -3.468 0.095", "H 0.848 -1.398 1.218", "H -0.684 1.394 -0.770", "H -0.496 1.415 0.890", "H -1.320 0.227 0.157", "H 0.144 1.886 2.822", "H 0.966 0.771 2.141", "H 0.454 0.715 -2.309", "H -0.487 1.833 -2.807"], "saddle 3": ["Ge 1.248 -0.245 -1.639", "H 1.688 0.058 0.104", "F 0.839 -0.569 -3.535", "O -1.343 -1.966 1.228", "O 0.034 0.266 1.595", "O -1.450 2.204 0.570", "H 0.530 -1.537 -1.224", "H 2.756 -0.256 -1.933", "H 0.466 1.077 -1.660", "H -1.195 -2.643 1.908", "H -0.542 1.013 1.244", "H -0.984 -2.352 0.412", "H 0.906 0.157 0.809", "H -0.503 -0.580 1.502", "H -1.159 2.302 -0.352", "H -1.291 3.073 0.972"]}, "run_times": ["search by a learned potential (OrbMol-v2) plus a model of solvation, 2 runs (11 to 16 atoms): 238 to 1,217 s each on 16 vCPUs (AMD EPYC).", "convergence of saddles, with the descents to their ends, by B3LYP-D4 in C-PCM water, in PySCF, 3 runs (16 atoms): 356 to 508 s each on 4 vCPUs (AMD EPYC).", "relaxation of the lowest candidates by B3LYP-D4 in C-PCM water, in PySCF, 8 runs (2 to 16 atoms): 12 to 444 s each on 4 vCPUs (AMD EPYC, Intel Xeon).", "vibrations by B3LYP-D4 in C-PCM water, in PySCF, 6 runs (16 atoms): 115 to 142 s each on 16 vCPUs (AMD EPYC, Intel Xeon).", "search by a learned potential (OrbMol-v2) plus a model of solvation, 4 runs (2 to 5 atoms): 11 to 15 s each on 4 vCPUs (AMD EPYC).", "vibrations by B3LYP-D4 in C-PCM water, in PySCF, 5 runs (2 to 11 atoms): 4 to 113 s each on 4 vCPUs (AMD EPYC).", "def2-TZVPD single points in PySCF, in four functionals in SMD water, and in ωB97M-V also in C-PCM and a vacuum, 11 runs (2 to 16 atoms): 5 to 251 s each on 4 vCPUs (AMD EPYC)."]}